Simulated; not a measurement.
{"material": "amorphous Si₆₁Mg₂₈Al₁₁ oxide", "nominal_atomic_percent": {"Al": 4.13, "Mg": 10.51, "O": 62.48, "Si": 22.89}, "how_its_cells_were_made": "The learned potential PET-MAD-S 1.6 cooled 6 melts of about 100 atoms (starting temperature 3400 to 4400 K) at 76 to 96 K/ps, with its pressure corrected to DFT's, to 45% of their starting temperature, and then to 300 K in a few ps. VASP, in r²SCAN+rVV10 without spin, then relaxed each glass's atoms and volume at 0 K. Springs kept the hot anions from pairing. So fast a quench leaves more disorder than a real glass has, and the composition may really crystallise or unmix.", "cell": "Number 4 of 6. One cell's values scatter about the glass's.", "atoms_in_the_cell": {"Al": 4, "Mg": 10, "O": 62, "Si": 23}, "structure": {"method": "A learned potential's quench, last relaxed in r²SCAN+rVV10 by our DFT code.", "cubic_cell_side_angstrom": 10.937, "positions_angstrom": {"Al": [[6.58, 10.5, 1.23], [6.21, 5.54, 9.92], [10.45, 7.61, 8.68], [7.32, 3.91, 8.1]], "Mg": [[2.68, 9.55, 1.22], [0.9, 4.98, 10.28], [10.67, 3.7, 7.82], [5.66, 6.08, 6.42], [4.19, 5.69, 1.08], [0.85, 4.47, 5.1], [4.45, 8.11, 3.07], [4.15, 10.89, 9.65], [3.48, 5.24, 4.23], [7.76, 8.12, 8.67]], "O": [[3.23, 6.65, 8.07], [3.92, 8.83, 9.4], [4.72, 4.53, 10.28], [8.79, 4.25, 7.25], [2.75, 9.28, 7.15], [6.8, 2.3, 7.75], [2.58, 2.9, 10.42], [10.91, 6.74, 10.17], [5.39, 2.31, 3.87], [7.92, 10.02, 0.28], [0.72, 2.74, 6.3], [1.51, 8.49, 0.24], [1.07, 10.33, 2.36], [1.71, 0.78, 4.52], [3.5, 1.98, 1.85], [5.07, 8.19, 7.11], [2.44, 5.36, 5.94], [4.36, 4.43, 2.53], [0.41, 6.72, 1.97], [10.37, 5.57, 5.76], [9.42, 8.89, 9.4], [3.26, 9.68, 3.2], [10.48, 10.78, 0.1], [3.04, 6.7, 2.9], [1.48, 4.73, 3.34], [4.58, 1.95, 9.11], [1.25, 9.23, 4.96], [5.56, 6.97, 4.42], [6.15, 9.57, 2.7], [7.77, 8.41, 4.38], [2.81, 0.29, 0.05], [0.92, 1.75, 1.22], [3.25, 3.11, 4.4], [6.91, 3.84, 1.98], [9.83, 8.43, 0.99], [6.36, 5.95, 0.73], [7.75, 6.15, 3.03], [7.6, 4.17, 9.84], [5.13, 4.41, 5.62], [6.66, 1.22, 1.63], [4.54, 1.86, 6.42], [2.22, 5.36, 0.77], [8.75, 2.51, 0.69], [3.4, 4.03, 8.09], [10.27, 3.79, 9.84], [9.75, 0.46, 2.51], [0.41, 8.34, 7.42], [10.09, 1.14, 5.07], [7.41, 9.33, 7.3], [7.66, 6.16, 5.72], [0.79, 0.06, 6.85], [8.91, 5.13, 0.87], [7.87, 0.06, 4.28], [9.08, 6.77, 7.87], [6.28, 5.34, 8.13], [6.15, 7.5, 9.74], [5.31, 10.83, 7.85], [4.38, 7.81, 0.92], [5.39, 9.99, 0.0], [5.74, 9.96, 5.29], [1.09, 5.07, 8.28], [8.44, 2.42, 3.37]], "Si": [[7.66, 2.42, 1.93], [4.14, 2.93, 2.96], [9.07, 1.02, 3.86], [7.19, 6.91, 4.31], [2.44, 1.74, 0.65], [2.49, 5.28, 7.53], [7.49, 5.31, 1.69], [1.87, 10.24, 3.82], [5.07, 8.42, 10.56], [0.26, 7.62, 0.63], [0.65, 1.24, 5.71], [1.21, 9.44, 6.59], [0.06, 0.4, 1.52], [6.89, 9.76, 4.14], [5.95, 9.6, 6.85], [9.04, 5.75, 6.57], [5.41, 1.55, 7.72], [4.69, 2.94, 5.23], [1.75, 5.86, 2.26], [3.63, 8.19, 7.92], [8.96, 3.86, 10.76], [9.39, 9.58, 10.89], [3.84, 3.42, 9.51]]}}, "density": {"method": "The volume that VASP's r²SCAN+rVV10 gave after the learned potential's quench.", "known_error": "It was 4% from the measured density (root mean square) in 45 oxide glasses and dense films.", "g_per_cm3": 2.52}, "thermal_conductivity": {"method": "Calculated by the harmonic theory of Allen and Feldman, in r²SCAN+rVV10 without spin, by our plane-wave PAW DFT code. That relaxed the cell's atoms again at its volume, to 0.003 eV/Å, and found its force constants by perturbation theory, at 500 eV and Γ. They were interpolated to 4×4×4 wavevectors, with the long-ranged forces of the Born charges. A mode's diffusivity sums its couplings to the others by the heat flux, and we gave that sum's delta function a Gaussian's standard deviation of 1.5 meV, which is four spacings of the lower half of the modes. The modes have Bose–Einstein statistics, and the structure is frozen at every temperature. Anharmonicity, the long free paths of sound waves, any electrons' heat and a film's interfaces are left out.", "known_error": "It usually reads low, and it failed its check on films. For about 55 bulk oxide glasses at room temperature, it gave a median 0.8 of the measured value, and 0.65 to 1.1 for eight in ten. About a quarter of those were measured as diffusivities, which we multiplied by our own heat capacities. For 19 oxide and nitride films the median was 0.8 too, but that range was 0.5 to 1.6, and it predicted the changes between one laboratory's films no better than assuming none. In–Zn and In–Ga–Zn oxides read 0.45 to 0.75, and no oxide of Hf or Zr could be checked. Other temperatures are nearly unchecked, and the cold values can be much lower still, as Si₃N₄'s was at 100 K.", "at_300_k_w_per_m_k": 0.925, "along_x_y_and_z_at_300_k_w_per_m_k": [0.782, 0.902, 1.09], "by_temperature_w_per_m_k": {"100 K": 0.444, "150 K": 0.632, "200 K": 0.764, "250 K": 0.857, "300 K": 0.925, "400 K": 1.02, "500 K": 1.07, "600 K": 1.11}}, "dielectric_response": {"method": "Perturbation theory in r²SCAN+rVV10 by our DFT code, on a shifted 2×2×2 mesh, with the ions' part from the harmonic modes at Γ. One soft mode can dominate that part in a cell.", "known_error": "These weren't themselves checked against measurements. In 356 oxide cells both constants were a median 2% above those of a method in VASP, whose static constant erred by about 25% against measured oxides. That one was 1.6 to 1.8 times too high for five of nine films with much La or Zr, and only 0.4 to 0.6 of the four highest measured constants, those of Nb₂O₅, SrTa₂O₆, LaLuO₃ and a bismuth borate.", "electronic_dielectric_constant": 2.37, "static_dielectric_constant": 5.32, "mean_born_charges_e": {"Al": 2.69, "Mg": 2.02, "O": -1.65, "Si": 3.09}}, "run_times": ["r²SCAN+rVV10 relaxation, perturbation theory with a field and Allen–Feldman sums in our DFT code (99 atoms): 382 s on 16 vCPUs (AMD EPYC)."]}